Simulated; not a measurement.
{"formula": "ZrOS", "space_group": "P2_13", "property": "point defect", "of": {"defect": "interstitial S"}, "method": {"name": "HSE06 supercell at one k-point, with the atoms held where r²SCAN left them after a search in PBEsol, and corrected for its size", "program": "VASP 6.6.1, with our DFT code for the band gap and the permittivities, and pydefect 0.10.1 for the correction", "known_error": "This sort of defect wasn't checked systematically, but donors' levels deeper than 0.1 eV were 0.3 eV from measured ones on average, and anion vacancies' 0.5 eV."}, "notes": ["VASP then ran HSE06 on six of the defect's structures and on the perfect cell, with the atoms held. Those are the states that were stable in r²SCAN or might become so, and the hybrid hasn't tested any other charge. The valence-band top is the perfect cell's highest level, moved by r²SCAN's step from its k-point to the true top, and the gap of 3.5 eV is HSE06's by our DFT code.", "Only its likeliest places were calculated, so a lower one may have been missed. Only the nearest neighbours are listed, so longer bonds may be left out.", "The remaining notes are on the crystal's structure and ground state.", "The gap in r²SCAN is typically 20 to 30% too narrow, by our tests."], "caution": "Some of these results are doubtful; see the notes after them.", "structure": {"cell": {"a": 5.723}, "sites": [["Zr", "4a", 0.3213, 0.3213, 0.3213], ["O", "4a", 0.905, 0.905, 0.905], ["S", "4a", 0.5821, 0.5821, 0.5821]], "relaxed_in": "r²SCAN", "starting_structure": "a measured one from the Crystallography Open Database"}, "values": {"host_band_gap_eV": 3.54, "stable_charges": [2, 0, -2], "transition_levels": [{"charges": "+2/0", "above_valence_band_eV": 0.73, "below_conduction_band_eV": 2.81}, {"charges": "0/-2", "above_valence_band_eV": 2.95, "below_conduction_band_eV": 0.59}]}, "ground_state": {"method": "r²SCAN", "program": "our DFT code", "energy_above_hull_meV_per_atom": 0, "magnetic_order": "none"}, "notes_on_the_results": {"notes": ["Charges from +2 to −2 were calculated, in a supercell of 48 atoms whose images lie 9.9 Å apart. There, at one mean-value k-point, away from Γ, VASP relaxed 22 defect structures with PBEsol, and then, with r²SCAN, the best at each charge that the defect held. A relaxation stops, often at its first step in the second functional, once it is predicted to gain under 4 meV more in the first or 8 meV in the second, and that gain is counted. One that runs out of steps may have up to 50 meV left. The size correction (after Kumagai and Oba) uses a static permittivity of 16.9.", "As the Fermi level rises through the gap, the defect's charge goes from +2 to 0, then −2. (+2/0) lies 0.73 eV above the valence-band top and 2.81 eV below the conduction-band bottom. It takes more than one electron at once (negative U), and there the charge +1 lies 0.27 eV higher. (0/−2) lies 2.95 eV above the valence-band top and 0.59 eV below the conduction-band bottom. It takes more than one electron at once (negative U), and there the charge −1 lies 0.49 eV higher.", "Counting from the valence-band top, the study from r²SCAN's energies, in the same gap, has (+2/0) at 0.71 eV; (0/−2) at 2.90 eV.", "At a charge of −2, it has 1 O at 2.35 Å, 4 Zr at 2.49 to 2.58 Å and 3 S at 2.60 Å, and one O atom has moved 1.0 Å away from it. At a charge of 0, it has 1 S at 1.99 Å, and one S atom has moved 0.7 Å away from it. At a charge of +2, it has 2 S at 1.96 to 2.12 Å and 1 O at 2.29 Å.", "HSE06 often makes so wide a gap too narrow, by a few tenths of an eV or, in the widest, by over 2 eV, so levels may lie further from one edge or both than is given, and one just inside the true gap may be missed.", "The remaining notes are on the crystal's structure and ground state.", "An estimate puts this formula's other structure higher. It rests on a stored DFT result in our DFT code's r²SCAN+rVV10, shifted by a fit to the scale of our DFT code's r²SCAN. Only the shift depends on a structure that a learned potential relaxed."]}, "run_times": {"this_property": ["Our DFT code, r²SCAN single point (12 atoms, 54 k-points): 7 s on 4 vCPUs (AMD EPYC).", "Our DFT code, HSE06 single point with band energies (12 atoms, 54 k-points, bands at 3 k-points): 35 s on 16 vCPUs (AMD EPYC).", "Our DFT code, r²SCAN single point with band energies (12 atoms, 5×5×5 k-mesh, bands at 4 k-points): 8 s on 4 vCPUs (AMD EPYC).", "Our DFT code, r²SCAN DFPT Γ-point phonons, permittivity and Born charges with their ground state (12 atoms, 54 k-points, further k-points of its own for the field's response): 15 s on 16 vCPUs (AMD EPYC).", "pydefect, finite-size charge corrections, 29 runs: 2 to 4 s each on 4 vCPUs (Intel Xeon), summing to 67 s.", "Its runs, timed or not, include those on the perfect crystal, and the semilocal search for the defect's structures."]}}